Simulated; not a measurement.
{"formula": "K2Zn(CN)4", "space_group": "Fd-3m", "property": "the elastic constants, and the bulk, shear and Young's moduli, in HSE06+D3", "method": {"name": "small strains in HSE06, starting from the crystal as relaxed in HSE06+D3", "program": "dft", "run_in": "HSE06+D3", "as_run": ["The DFT code strained the relaxed crystal in HSE06+D3. Its stresses are corrected for a coarse k-mesh by runs of r²SCAN+rVV10."], "in_general": "The crystal is relaxed in HSE06, with D3 dispersion if its ground state is in HSE06+D3 or has layers, chains or molecules, and strained slightly along each independent direction, in its magnetic order. Each cell's atoms are relaxed on a coarse k-mesh, and r²SCAN's change of stress on a fine one corrects for that, except in magnetic, correlated or nearly gapless insulators. The moduli are Hill's means at 0 K. The DFT code relaxes the crystal and each strained cell's atoms, and gives the stresses. Our own scripts combine them and fit the constants."}, "notes": ["The DFT code strained the relaxed crystal in HSE06+D3. Its stresses are corrected for a coarse k-mesh by runs of r²SCAN+rVV10."], "structure": {"origin_choice": 2, "cell": {"a": 12.446}, "sites": [["K", "16c", 0, 0, 0], ["Zn", "8b", 0.375, 0.375, 0.375], ["C", "32e", 0.282, 0.282, 0.282], ["N", "32e", 0.2284, 0.2284, 0.2284]], "relaxed_in": "HSE06+D3", "starting_structure": "a calculated one from the Materials Project"}, "values": {"bulk_modulus_in_HSE06+D3_in_GPa": 19, "shear_modulus_in_HSE06+D3_in_GPa": 4, "Young's_modulus_in_HSE06+D3_in_GPa": 11}, "notes_on_the_results": {"notes": ["Elastic constants in GPa (atoms relaxed under strains of about 1%): C₁₁ = 26.8, C₁₂ = 15.2, C₄₄ = 3.0.", "A polycrystal, by Hill's mean: bulk modulus 19.1 GPa, shear modulus 3.9 GPa, Young's modulus 11.1 GPa, Poisson's ratio 0.40.", "Held at the hybrid's lattice and not its own, and with its atoms relaxed, r²SCAN+rVV10 gives a bulk modulus of 19.6 GPa and a shear modulus of 3.9 GPa."]}, "run_times": {"this_calculation": ["r²SCAN+rVV10 relaxation in a fixed cell for the elastic constants, 3 runs (22 atoms, 4×4×4 k-mesh): from 11 s (4 steps) to 17 s (5 steps) on 16 vCPUs (AMD EPYC), summing to 40 s.", "HSE06+D3 relaxation in a fixed cell for the elastic constants, 2 runs (22 atoms, 2×2×2 k-mesh): 9 s (2 steps) and 13 s (3 steps) on 16 vCPUs (AMD EPYC).", "r²SCAN+rVV10 single point for the elastic constants, 2 runs (22 atoms, 2×2×2 k-mesh): 10 s each on 4 vCPUs (Intel Xeon).", "r²SCAN+rVV10 single point for the elastic constants, 2 runs (22 atoms, 4×4×4 k-mesh): 5 to 7 s each on 16 vCPUs (AMD EPYC).", "Together these used 21 vCPU-minutes."]}}